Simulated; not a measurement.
{"material": "Hf0.5Zr0.5O2 with Mn on 3.12% of the cation sites and compensating vacancies on 1.56% of the O sites, stress-free", "series": ["Hf0.5Zr0.5O2 with 1 X on cation sites and 1 anion vacancy, in a cell of 32 formula units, stress-free: the element X changes", "Fluorite oxides with 1 Mn on cation sites and 1 anion vacancy, in a cell of 32 formula units, stress-free: the host changes", "Hf0.5Zr0.5O2 with n Mn on cation sites and n anion vacancies, in a cell of 32 formula units, stress-free: the number n changes"], "method": "Plane-wave PAW DFT in our DFT code, with static nuclei, in a neutral periodic cell of 32 formula units, Zr16Hf15MnO63. Structures were searched with the learned potential PET-MAD, which also proposed the steps, and relaxed on r²SCAN+rVV10's forces at the k-point (¼, ¼, ¼). Values in r²SCAN, PBEsol and LDA are each relaxed again in that functional, on its own lattice, and HSE06's are single points on the r²SCAN+rVV10 structures. Energies, gaps and charges are taken on four k-points that include Γ, after a search for lower electronic states, which also tries spin in the main method, and in the others if the gap is narrow. A gap is between the last filled and the first empty level there, a defect's included. The smooth cutoff is centred at 570 eV, or 510 eV in HSE06. The cell's edges are free and its angles held, but for the monoclinic phase's own. The polar phase's long axis is a, its polar and spacer layers alternate along b, and its polar axis is c. Space groups are those of the pure oxides. Each phase was tested for a plateau by relaxing its atoms further, towards 0.001 eV/Å, and then its cell if they moved, and any fall of over 0.5 meV per formula unit was kept. The cations are in one fixed quasi-random arrangement. The moments of Mn start high and parallel, and there is no Hubbard U. Coordinations are Hoppe's effective ones, with their weighted bond lengths. PET-MAD tried each compensating vacancy or guest anion on each site in turn, separately in each stress-free phase. The search for the tetragonal phase leans against forms in which Hf and Zr lose their eighth bond, and of two searches for a sevenfold phase, one that keeps it whole is preferred to one that half collapses. Two cells' levels are lined up by the mean electrostatic potential at their O atoms. There is no vibrational, surface or interface energy.", "known_errors": ["The checks against measurements give mean differences, for r²SCAN+rVV10 unless another method is named. Our marks were set beforehand. A value's is in brackets, and changes between compositions or stresses have to be within 50% of their size, with 80% going the right way.", "The polar phase's lattice constants, against measured ones of HfO2 with Ce, Y or Zr and of ZrO2: 0.6% off on 16 values (mark 1%). This met our marks.", "The HSE06 gap, against a film of Hf0.5Zr0.5O2: 6% too high on 1 value (mark 10%). This met our marks.", "The tetragonal phase's energy over the monoclinic's at 0 K, against the heats of that change in hot HfO2 and ZrO2: 28% too high on 2 values (mark 30%); the change is 98% off. This missed our marks.", "Whether the dopants with which one lab found a high remanent polarisation (Y, La, Sr, Ba, Nd, Sm and Er) favour polar over monoclinic HfO2, at 6.25%, more than those with a low one (Al, Ga, In, Mg, Co and Ni): 42 of 42 pairs go the right way. This met our marks. The order within either group wasn't tested.", "Which way HfO2's phases move with more Y, Sr, Ba, Mg or Ce, against experiment: 5 of 6 go the right way. This met our marks. The wrong one is Mg's.", "Other dopants weren't checked, nor the effects of vacancies or strain.", "VASP's r²SCAN+rVV10 differs by 6% on 23 energies (of 36 meV per formula unit on average).", "In undoped crystals, on 33 energies (of 47 meV per formula unit on average), the differences from the RPA are 6% for r²SCAN+rVV10, 33% for r²SCAN, 13% for PBEsol, 35% for LDA and 50% for HSE06.", "A doped cell's stress-free phases are searched twice, the second time harder. So a lower form may remain.", "Another quasi-random arrangement of the dopants changed 84 energies between phases by 24% on average, and 28 meV per formula unit at most."], "doubts": ["Some of these results are doubtful; see the notes after them."], "energy_over_the_polar_phase_meV_per_formula_unit": {"monoclinic (P2₁/c)": {"r²SCAN+rVV10": -37.2, "r²SCAN": -53.6, "PBEsol": -53.8, "LDA": -41.6, "HSE06": -65.0, "methods_agree_on_the_sign": "yes"}, "antipolar orthorhombic (Pbca)": {"r²SCAN+rVV10": -13.6, "r²SCAN": -10.3, "PBEsol": -10.7, "LDA": -12.3, "HSE06": -8.0, "methods_agree_on_the_sign": "yes"}, "tetragonal (P4₂/nmc)": {"r²SCAN+rVV10": 39.6, "r²SCAN": 42.8, "PBEsol": 37.8, "LDA": 25.7, "HSE06": 40.1, "methods_agree_on_the_sign": "yes"}, "non-polar orthorhombic (Pbcn)": {"r²SCAN+rVV10": 102.9, "r²SCAN": 63.5, "PBEsol": 97.7, "HSE06": 40.4, "methods_agree_on_the_sign": "yes among these, but there is no value in LDA"}}, "lowest_of_these": {"r²SCAN+rVV10": "monoclinic", "r²SCAN": "monoclinic", "PBEsol": "monoclinic", "LDA": "monoclinic", "HSE06": "monoclinic"}, "changes": {"from": "Hf0.5Zr0.5O2, stress-free", "the monoclinic (P2₁/c) phase's energy over the polar phase's, in meV per formula unit": {"r²SCAN+rVV10": 1.7, "r²SCAN": 2.1, "PBEsol": 2.6, "LDA": 2.6, "HSE06": 0.6, "methods_agree_on_the_sign": "too close to tell"}, "the antipolar orthorhombic (Pbca) phase's energy over the polar phase's, in meV per formula unit": {"r²SCAN+rVV10": 3.2, "r²SCAN": 2.7, "PBEsol": 3.3, "LDA": 3.6, "HSE06": 2.5, "methods_agree_on_the_sign": "yes"}, "the tetragonal (P4₂/nmc) phase's energy over the polar phase's, in meV per formula unit": {"r²SCAN+rVV10": -14.3, "r²SCAN": -13.6, "PBEsol": -12.7, "LDA": -13.5, "HSE06": -14.1, "methods_agree_on_the_sign": "yes"}, "the non-polar orthorhombic (Pbcn) phase's energy over the polar phase's, in meV per formula unit": {"r²SCAN+rVV10": 14.6, "r²SCAN": 17.0, "PBEsol": 12.2, "HSE06": 20.9, "methods_agree_on_the_sign": "yes among these, but there is no value in LDA"}, "the polar phase's gap, in eV": {"r²SCAN+rVV10": -2.46, "r²SCAN": -2.36, "PBEsol": -2.56, "LDA": -2.91, "HSE06": -2.1, "methods_agree_on_the_sign": "yes"}, "the polar phase's last filled and first empty levels, in eV": {"HSE06": [1.49, -0.6]}}, "phases": {"polar orthorhombic (Pca2₁)": {"search": "PET-MAD relaxed 91 starts, of which 91 kept this phase, and r²SCAN+rVV10 refined 6.", "r²SCAN+rVV10": {"a_b_c_A": [5.245, 5.037, 5.077], "volume_per_cation_site_A3": 33.53, "by_element": {"Mn": {"coordination": 5.5, "bond_A": 2.161, "bader_charge_e": 1.5}, "Hf": {"coordination": 6.7, "bond_A": 2.128, "bader_charge_e": 2.73}, "Zr": {"coordination": 6.7, "bond_A": 2.143, "bader_charge_e": 2.69}, "O": {"coordination": 3.4, "bond_A": 2.135, "bader_charge_e": -1.36}}, "mean_anion_shifts_from_fluorite_A": {"tetragonal_along_a": 0.344, "polar_along_c": 0.276, "antipolar_along_c": 0.275}, "moment_muB": 5.0, "rms_shift_from_the_pure_phase_A": 0.08}, "r²SCAN": {"a_b_c_A": [5.261, 5.05, 5.091]}, "PBEsol": {"a_b_c_A": [5.237, 5.032, 5.069]}, "LDA": {"a_b_c_A": [5.191, 4.994, 5.026]}, "gap_eV": {"r²SCAN+rVV10": 2.12, "r²SCAN": 2.22, "PBEsol": 1.47, "LDA": 1.14, "HSE06": 3.62}, "lowest_sites_found": [{"what": "anion vacancy", "bonded_sites": ["Hf", "Mn", "Zr"], "nearest_dopant_A": 2.0}]}, "monoclinic (P2₁/c)": {"search": "PET-MAD relaxed 91 starts, of which 91 kept this phase, and r²SCAN+rVV10 refined 6.", "r²SCAN+rVV10": {"a_b_c_A": [5.282, 5.116, 5.201], "angles_deg": [90.0, 90.0, 99.3], "volume_per_cation_site_A3": 34.67, "by_element": {"Mn": {"coordination": 5.7, "bond_A": 2.167, "bader_charge_e": 1.51}, "Hf": {"coordination": 6.7, "bond_A": 2.124, "bader_charge_e": 2.72}, "Zr": {"coordination": 6.6, "bond_A": 2.137, "bader_charge_e": 2.68}, "O": {"coordination": 3.4, "bond_A": 2.133, "bader_charge_e": -1.35}}, "moment_muB": 5.0}, "r²SCAN": {"a_b_c_A": [5.315, 5.139, 5.199], "angles_deg": [90.0, 90.0, 99.5]}, "PBEsol": {"a_b_c_A": [5.287, 5.118, 5.187], "angles_deg": [90.0, 90.0, 99.7]}, "LDA": {"a_b_c_A": [5.234, 5.073, 5.153], "angles_deg": [90.0, 90.0, 99.7]}, "gap_eV": {"r²SCAN+rVV10": 2.27, "r²SCAN": 2.41, "PBEsol": 1.56, "LDA": 1.17, "HSE06": 3.87}, "last_filled_and_first_empty_levels'_shifts_from_the_polar_phase_eV": {"HSE06": [-0.05, 0.19]}, "lowest_sites_found": [{"what": "anion vacancy", "bonded_sites": ["Hf", "Mn", "Zr"], "nearest_dopant_A": 2.1}]}, "antipolar orthorhombic (Pbca)": {"search": "PET-MAD relaxed 91 starts, of which 91 kept this phase, and r²SCAN+rVV10 refined 8.", "r²SCAN+rVV10": {"a_b_c_A": [5.238, 5.01, 5.079], "volume_per_cation_site_A3": 33.32, "by_element": {"Mn": {"coordination": 5.9, "bond_A": 2.183, "bader_charge_e": 1.51}, "Hf": {"coordination": 6.7, "bond_A": 2.127, "bader_charge_e": 2.73}, "Zr": {"coordination": 6.8, "bond_A": 2.148, "bader_charge_e": 2.69}, "O": {"coordination": 3.4, "bond_A": 2.137, "bader_charge_e": -1.36}}, "moment_muB": 5.0}, "r²SCAN": {"a_b_c_A": [5.247, 5.025, 5.094]}, "PBEsol": {"a_b_c_A": [5.23, 5.005, 5.072]}, "LDA": {"a_b_c_A": [5.19, 4.965, 5.028]}, "gap_eV": {"r²SCAN+rVV10": 2.34, "r²SCAN": 2.47, "PBEsol": 1.63, "LDA": 1.25, "HSE06": 3.91}, "last_filled_and_first_empty_levels'_shifts_from_the_polar_phase_eV": {"HSE06": [-0.2, 0.08]}, "lowest_sites_found": [{"what": "anion vacancy", "bonded_sites": ["Hf", "Hf", "Mn"], "nearest_dopant_A": 2.0}]}, "tetragonal (P4₂/nmc)": {"search": "PET-MAD relaxed 91 starts, of which 91 kept this phase, and r²SCAN+rVV10 refined 18.", "r²SCAN+rVV10": {"a_b_c_A": [5.176, 5.068, 5.068], "volume_per_cation_site_A3": 33.23, "by_element": {"Mn": {"coordination": 5.2, "bond_A": 2.153, "bader_charge_e": 1.52}, "Hf": {"coordination": 6.6, "bond_A": 2.135, "bader_charge_e": 2.73}, "Zr": {"coordination": 6.7, "bond_A": 2.155, "bader_charge_e": 2.7}, "O": {"coordination": 3.3, "bond_A": 2.145, "bader_charge_e": -1.36}}, "moment_muB": 5.0, "rms_shift_from_the_pure_phase_A": 0.11, "share_of_Hf_and_Zr_with_eight_bonds_of_those_that_vacancies_allow": 1.0}, "r²SCAN": {"a_b_c_A": [5.203, 5.081, 5.081]}, "PBEsol": {"a_b_c_A": [5.163, 5.061, 5.061]}, "LDA": {"a_b_c_A": [5.096, 5.019, 5.019]}, "gap_eV": {"r²SCAN+rVV10": 2.73, "r²SCAN": 2.82, "PBEsol": 2.02, "LDA": 1.71, "HSE06": 4.32}, "last_filled_and_first_empty_levels'_shifts_from_the_polar_phase_eV": {"HSE06": [-0.27, 0.43]}, "lowest_sites_found": [{"what": "anion vacancy", "bonded_sites": ["Hf", "Hf", "Mn", "Zr"], "nearest_dopant_A": 2.1}]}, "non-polar orthorhombic (Pbcn)": {"search": "PET-MAD relaxed 91 starts, of which 90 kept this phase, and r²SCAN+rVV10 refined 6.", "r²SCAN+rVV10": {"a_b_c_A": [5.649, 4.972, 5.196], "volume_per_cation_site_A3": 36.48, "by_element": {"Mn": {"coordination": 4.9, "bond_A": 2.097, "bader_charge_e": 1.5}, "Hf": {"coordination": 5.7, "bond_A": 2.078, "bader_charge_e": 2.73}, "Zr": {"coordination": 5.7, "bond_A": 2.092, "bader_charge_e": 2.7}, "O": {"coordination": 2.9, "bond_A": 2.086, "bader_charge_e": -1.36}}, "moment_muB": 5.0}, "r²SCAN": {"a_b_c_A": [5.718, 4.952, 5.231]}, "PBEsol": {"a_b_c_A": [5.67, 4.956, 5.197]}, "gap_eV": {"r²SCAN+rVV10": 1.71, "r²SCAN": 1.8, "PBEsol": 1.17, "HSE06": 3.21}, "last_filled_and_first_empty_levels'_shifts_from_the_polar_phase_eV": {"HSE06": [0.36, -0.06]}, "lowest_sites_found": [{"what": "anion vacancy", "bonded_sites": ["Hf", "Mn", "Zr"], "nearest_dopant_A": 2.0}]}}, "r²SCAN+rVV10_structure_of_the_polar_phase": {"cell_A": [[10.491, 0.0, 0.0], [0.0, 10.075, 0.0], [0.0, 0.0, 10.153]], "fractional_positions": {"Mn": "0.0243 0.0187 0.0111", "Hf": "0.0172 0.0096 0.4969; 0.9847 0.2391 0.7500; 0.0174 0.5049 0.4974; 0.9846 0.7422 0.2525; 0.2667 0.2405 0.4997; 0.2679 0.7426 0.4997; 0.4833 0.2414 0.2505; 0.4843 0.2399 0.7487; 0.5113 0.5056 0.0017; 0.5167 0.5080 0.5020; 0.4818 0.7408 0.2514; 0.7373 0.0114 0.7481; 0.7682 0.2394 0.9979; 0.7675 0.2406 0.4993; 0.7486 0.7375 0.0119", "Zr": "0.9856 0.2395 0.2466; 0.0141 0.5124 0.0012; 0.9903 0.7363 0.7344; 0.2327 0.0088 0.2498; 0.2294 0.0103 0.7520; 0.2646 0.2412 0.9979; 0.2343 0.5094 0.2487; 0.2349 0.5060 0.7508; 0.2629 0.7457 0.9984; 0.5169 0.0104 0.9990; 0.5169 0.0102 0.4989; 0.4837 0.7424 0.7497; 0.7376 0.0117 0.2451; 0.7346 0.5039 0.2533; 0.7351 0.5070 0.7546; 0.7644 0.7426 0.5009", "O": "0.1369 0.1502 0.1290; 0.1177 0.1464 0.3769; 0.1321 0.1444 0.6231; 0.1232 0.1570 0.8714; 0.0645 0.4140 0.1805; 0.1836 0.4094 0.4307; 0.0663 0.4098 0.6790; 0.1848 0.4165 0.9353; 0.1308 0.6495 0.1250; 0.1171 0.6451 0.3758; 0.1351 0.6431 0.6217; 0.1114 0.6465 0.8725; 0.0676 0.9105 0.1952; 0.1864 0.9122 0.4361; 0.0640 0.9110 0.6772; 0.1685 0.9051 0.9254; 0.3861 0.1062 0.1243; 0.3677 0.1074 0.3749; 0.3837 0.1066 0.6244; 0.3685 0.1040 0.8743; 0.3180 0.3412 0.1816; 0.4340 0.3406 0.4317; 0.3170 0.3389 0.6800; 0.4339 0.3401 0.9267; 0.3825 0.6060 0.1256; 0.3669 0.6063 0.3759; 0.3844 0.6056 0.6246; 0.3638 0.6073 0.8760; 0.3190 0.8411 0.1792; 0.4343 0.8406 0.4293; 0.3153 0.8396 0.6806; 0.4330 0.8428 0.9296; 0.6333 0.1464 0.1236; 0.6186 0.1460 0.3734; 0.6341 0.1464 0.6243; 0.6175 0.1450 0.8739; 0.5650 0.4089 0.1809; 0.6827 0.4093 0.4328; 0.5672 0.4109 0.6831; 0.6846 0.4140 0.9348; 0.6278 0.6411 0.1308; 0.6147 0.6447 0.3783; 0.6357 0.6432 0.6294; 0.6104 0.6433 0.8810; 0.5720 0.9045 0.1752; 0.6853 0.9106 0.4280; 0.5688 0.9108 0.6801; 0.6961 0.9097 0.9287; 0.8817 0.1090 0.1221; 0.8686 0.1049 0.3739; 0.8839 0.1057 0.6216; 0.8647 0.1116 0.8692; 0.8168 0.3402 0.1775; 0.9315 0.3407 0.4282; 0.8156 0.3406 0.6781; 0.9288 0.3511 0.9220; 0.8786 0.6066 0.1256; 0.8665 0.6060 0.3766; 0.8854 0.6013 0.6251; 0.8662 0.6420 0.8788; 0.8221 0.8420 0.1719; 0.9345 0.8383 0.4333; 0.8207 0.8416 0.6832"}}, "notes_on_the_results": {"doubts": ["In LDA, the Pbcn phase relaxed to a structure nearer to the polar phase. It ended 0.08 Å rms from the pure polar phase, with 0 atoms over 0.7 Å from its sites, and 4% of the way to the antipolar phase."]}, "run_times": ["one phase's search with PET-MAD, and its r²SCAN+rVV10 relaxations in our DFT code, 10 runs (95 atoms): 816 to 3,426 s each on 8 vCPUs (AMD EPYC, Intel Xeon).", "tighter r²SCAN+rVV10 relaxations of the phases in our DFT code, 5 runs (95 atoms): 95 to 250 s each on 8 vCPUs (AMD EPYC, Intel Xeon).", "r²SCAN+rVV10 single points in our DFT code, with a search for lower electronic states and Bader charges (95 atoms): 2,379 s on 8 vCPUs (AMD EPYC).", "the phases, bands and saddle relaxed again in r²SCAN, in our DFT code, with steps from PET-MAD (95 atoms): 6,335 s on 8 vCPUs (Intel Xeon).", "tighter r²SCAN relaxations of the phases in our DFT code (95 atoms): 1,035 s on 8 vCPUs (Intel Xeon).", "r²SCAN single points in our DFT code, with a search for lower electronic states (95 atoms): 3,960 s on 8 vCPUs (Intel Xeon).", "the phases, bands and saddle relaxed again in PBEsol, in our DFT code, with steps from PET-MAD (95 atoms): 2,619 s on 8 vCPUs (AMD EPYC).", "tighter PBEsol relaxations of the phases in our DFT code (95 atoms): 380 s on 8 vCPUs (AMD EPYC).", "PBEsol single points in our DFT code, with a search for lower electronic states (95 atoms): 998 s on 8 vCPUs (Intel Xeon).", "the phases, bands and saddle relaxed again in LDA, in our DFT code, with steps from PET-MAD (95 atoms): 4,072 s on 8 vCPUs (Intel Xeon).", "tighter LDA relaxations of the phases in our DFT code (95 atoms): 284 s on 8 vCPUs (Intel Xeon).", "LDA single points in our DFT code, with a search for lower electronic states (95 atoms): 1,048 s on 8 vCPUs (Intel Xeon).", "HSE06 single points in our DFT code, with a search for lower electronic states (95 atoms): 7,751 s on 16 vCPUs (AMD EPYC).", "r²SCAN+rVV10 single points in our DFT code, with a search for lower electronic states (95 atoms): 747 s on 16 vCPUs (Intel Xeon).", "HSE06 single points in our DFT code, with a search for lower electronic states (95 atoms): 179 s on one H100."]}